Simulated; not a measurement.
{"formula": "Ca2MgAs2", "space_group": "Cmc2_1", "property": "point defect", "of": {"defect": "Cr on Mg's site"}, "method": {"name": "r²SCAN+rVV10 supercell at one k-point, searched from several starting structures in PBEsol, corrected for its size, and set against HSE06's band edges", "program": "VASP 6.6.1, with our DFT code for the band edges and the permittivity, and pydefect 0.10.1 for the correction", "known_error": "Twenty-nine levels of Ti to Cu, nearly all in tetrahedral semiconductors, were 0.2 eV from measured ones on average, but both in gaps of over 3.5 eV were 0.8 too high; formation energies were 0.5 eV off for Schottky and Frenkel pairs, nearly all in halides, and a like calculation of neutral oxygen vacancies was 0.8 eV off."}, "notes": ["Charges from +4 to −2 were calculated, in a supercell of 50 atoms whose images lie 11.0 Å apart. There, at one mean-value k-point, away from Γ, VASP relaxed 39 defect structures with PBEsol, and then, with r²SCAN+rVV10, the best at each charge that the defect held. A relaxation stops, often at its first step in the second functional, once it is predicted to gain under 4 meV more in the first or 8 meV in the second, and that gain is counted. One that runs out of steps may have up to 50 meV left. The size correction (after Kumagai and Oba) uses a static permittivity of 14.3 to 15.1 by axis.", "The remaining notes are on the crystal's structure and ground state.", "The gap in r²SCAN+rVV10 is typically 20 to 30% too narrow, by our tests."], "caution": "Some of these results are doubtful; see the notes after them.", "structure": {"cell": {"a": 4.284, "b": 16.198, "c": 7.205}, "sites": [["Ca", "4a", 0, 0.0345, 0], ["Ca", "4a", 0, 0.2013, 0.3364], ["Mg", "4a", 0, 0.4022, 0.157], ["As", "4a", 0, 0.1767, 0.7513], ["As", "4a", 0, 0.4383, 0.7918]], "relaxed_in": "r²SCAN+rVV10", "starting_structure": "a calculated one, made by putting other elements into a structure from the Materials Project or the Crystallography Open Database and relaxing it with the learned potential PET-OMat"}, "values": {"host_band_gap_eV": 1.9, "stable_charges": [2, 1, 0, -1], "transition_levels": [{"charges": "+2/+1", "above_valence_band_eV": 0.07, "below_conduction_band_eV": 1.83}, {"charges": "+1/0", "above_valence_band_eV": 0.47, "below_conduction_band_eV": 1.43}, {"charges": "0/-1", "above_valence_band_eV": 0.96, "below_conduction_band_eV": 0.94}], "formation_energy_with_fermi_level_at_valence_band_top_eV": {"+3": 0.56, "+2": 0.01, "+1": 0.08, "0": 0.55, "-1": 1.51}, "formation_energy_with_fermi_level_in_mid_gap_eV": 0.55, "growth_for_these_energies": {"favours_the_defect": "most", "chemical_potentials_from_elements_at_0_K_eV": {"Cr": 0.0, "Mg": -0.99}, "in_equilibrium_with": ["elemental Cr", "solid CaMg₂As₂ from the Materials Project", "solid Ca₄As₃ from the Materials Project"]}, "unpaired_electrons": {"+2": 2, "+1": 3, "0": 4, "-1": 5}, "capture_of_a_carrier": {"charge_before": -1, "captures": "hole", "zero_phonon_line_eV": 0.96, "relaxation_energy_eV": 0.26, "mean_phonon_energy_meV": 24, "huang_rhys_factor": 10.8, "classical_barrier_to_nonradiative_capture_eV": 0.47, "emission_peak_if_radiative_eV": 0.7, "emission_width_at_300_K_eV": 0.28}}, "ground_state": {"method": "r²SCAN+rVV10", "program": "our DFT code", "energy_above_hull_meV_per_atom": 0, "magnetic_order": "none"}, "notes_on_the_results": {"notes": ["Aligned by the mean electrostatic potential, HSE06's valence-band top lies 0.19 eV below r²SCAN+rVV10's, and its conduction-band bottom 0.12 eV above r²SCAN+rVV10's, whose gap is 1.59 eV with the supercell's settings. Unless it is said below, a deep level stays put while those edges move, so its depth changes by that edge's shift.", "At a charge of +2, with two unpaired electrons and 83% of the atoms' spin on one Cr, it has 4 As at 2.41 to 2.50 Å, where Mg had 4 As at 2.58 to 2.76 Å. At a charge of +1, with three unpaired electrons and 88% of the atoms' spin on one Cr, it has 4 As at 2.48 to 2.59 Å, where Mg had 4 As at 2.58 to 2.76 Å. At a charge of 0, with four unpaired electrons and 92% of the atoms' spin on one Cr, it has 4 As at 2.56 to 2.69 Å, where Mg had 4 As at 2.58 to 2.76 Å. At a charge of −1, with five unpaired electrons and 93% of the atoms' spin on one Cr, it has 4 As at 2.62 to 2.76 Å and 2 Ca at 3.13 Å, where Mg had 4 As at 2.58 to 2.76 Å and 2 Ca at 3.23 Å.", "At a charge of −1 the defect can capture a hole from the valence-band top, which frees 0.96 eV. The atoms then move, by 2.2 amu^½ Å in mass-weighted distance, and give 0.26 eV to phonons, so the emission peaks at 0.70 eV. Of that relaxation, 0.11 eV is the correction for the cell's size, mostly for the ions' polarisation beyond it. The motion and its forces are only those within the cell. By the forces that set off that motion, the phonons' mean energy is 24 meV, and so the Huang–Rhys factor is 11. That makes the band 0.19 eV wide at half its height in the cold, and 0.28 eV at 300 K. The two states' parabolas cross 0.47 eV up, which is the classical barrier to capture without light. Any error in HSE06's gap passes into these energies. Stiff modes rule the phonons' mean energy, so the Huang–Rhys factor is a lower bound. This isn't the light of a transition within Cr's own d or f shells, which wasn't calculated. In our tests in GaN, this method's emission peaks were 0.15 to 0.9 eV too low.", "Where Cr has a partly filled d or f shell, its levels are less sure, since r²SCAN misplaces such a shell. That near the valence-band top, and at so high a charge, (+2/+1) may not lie in the gap at all, given the error of the correction for the cell's size.", "With the Fermi level at the valence-band top, the formation energy is 1.50 eV at a charge of +4. By these runs that charge is never stable, and in a larger cell the defect may not keep it.", "With the Fermi level less than 0.39 eV below the conduction-band bottom its energy is below zero, so it would form until it had pushed the Fermi level back.", "At a charge of +3, where it isn't stable, the last carriers may be the band's own, which only so small a cell holds near the defect. The level (+2/+1) lies inside r²SCAN's own valence band, and would leave the gap if it moved with that edge to HSE06's. Only the nearest neighbours are listed, so longer bonds may be left out."]}, "run_times": {"this_property": ["Our DFT code, r²SCAN single point, 2 runs (10 atoms): 10 s (48 k-points) and 23 s (162 k-points) on 4 vCPUs (AMD EPYC).", "Our DFT code, r²SCAN single point with band energies, 4 runs (10 atoms, 48 k-points): from 9 s (bands at 7 k-points) to 32 s (bands at 67 k-points) on 4 vCPUs (AMD EPYC), summing to 66 s.", "Our DFT code, HSE06 single point with band energies (10 atoms, 48 k-points, bands at 2 k-points): 75 s on 16 vCPUs (AMD EPYC).", "Our DFT code, r²SCAN single point with band energies (10 atoms, 80 k-points, bands at 4 k-points): 14 s on 4 vCPUs (AMD EPYC).", "Our DFT code, r²SCAN DFPT Γ-point phonons, permittivity and Born charges with their ground state (10 atoms, 60 k-points, further k-points of its own for the field's response): 41 s on 16 vCPUs (AMD EPYC).", "pydefect, finite-size charge corrections, 39 runs: 2 to 4 s each on 4 vCPUs, summing to 92 s.", "Its runs, timed or not, include those on the perfect crystal, and any on an element, but not those behind its hull of competing phases."]}}